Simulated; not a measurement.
{"formula": "K3SnF9", "space_group": "C2/c", "property": "relaxed structure and formation energy", "method": {"name": "r²SCAN", "program": "dft", "known_error": "On oxides and halides in our tests, it missed measured formation enthalpies by 0.07 eV per atom and volumes by 1% on average. Its competing phases and elements may have used any of our builds. Put on one zero, their energies agreed within 0.13 meV per atom in nine of ten, but about one magnetic run in fifty ended in another state."}, "notes": ["A learned potential took the relaxation's first steps, and DFT finished it. No distortion of lower symmetry was looked for, except any that an order of spins or orbitals brings, so the crystal may be unstable against one.", "The values with spin–orbit coupling rest on a further run, with no atom moved. All the others leave it out.", "The hull is built from a list of measured and predicted phases of these elements, in the same method. Most of those were relaxed by a learned potential and then loosely by DFT, which in a few left the potential's cell as it was.", "A label such as K1 counts that element's sites, in the structure's order.", "The formation energy is relative to bcc K, grey Sn and F₂ molecules.", "Our list of phases has no other structure of this formula, so none was compared.", "DFT overbinds the F₃⁻ ion. In our test of the free ion, F⁻ and F₂ bind by 1.03 eV in CCSD(T), but by 1.76 in r²SCAN and 1.24 in HSE06. So a crystal that holds it can seem more stable than it is, by about that difference for each ion. In our tests on three salts of Br₃⁻ and I₃⁻, which are measured from the solid halogens, r²SCAN and HSE06 differed by under 0.1 eV, against 0.6 to 0.7 for those of F₃⁻.", "The gap of a halide in r²SCAN is typically 25 to 35% too narrow, by our tests."], "structure": {"cell": {"a": 8.882, "b": 14.017, "c": 6.947, "beta": 93.3}, "sites": [["K", "4e", 0, 0.158, 0.25], ["K", "8f", 0.2179, 0.3931, 0.2053], ["Sn", "4e", 0, 0.6772, 0.25], ["F", "4a", 0, 0, 0], ["F", "4e", 0, 0.5371, 0.25], ["F", "4e", 0, 0.8182, 0.25], ["F", "8f", 0.0415, 0.3196, 0.4717], ["F", "8f", 0.1758, 0.0433, 0.4603], ["F", "8f", 0.2171, 0.3175, 0.8302]], "relaxed_in": "r²SCAN", "before_relaxation": {"source": "a guess, made by putting other elements into another crystal's structure, and relaxing or resizing it with learned potentials", "space_group": "C2/c", "cell": {"a": 8.881, "b": 14.064, "c": 6.941, "beta": 93.56}, "sites": [["K", "4e", 0, 0.1586, 0.25], ["K", "8f", 0.2189, 0.3936, 0.2046], ["Sn", "4e", 0, 0.6777, 0.25], ["F", "4a", 0, 0, 0], ["F", "4e", 0, 0.5376, 0.25], ["F", "4e", 0, 0.8188, 0.25], ["F", "8f", 0.0398, 0.3196, 0.4703], ["F", "8f", 0.1754, 0.0444, 0.4593], ["F", "8f", 0.2183, 0.3162, 0.83]]}}, "values": {"formation_energy_eV_per_atom": -2.559, "energy_above_hull_meV_per_atom": 0, "cohesive_energy_eV_per_atom": 3.61, "band_gap_eV": 3.09, "gap_is_direct": true, "least_direct_gap_eV": 3.09, "density_g_per_cm3": 3.13, "volume_Å3_per_atom": 16.61, "magnetic_order": "none", "formation_energy_with_spin_orbit_eV_per_atom": -2.557, "band_gap_with_spin_orbit_eV": 3.08, "least_direct_gap_with_spin_orbit_eV": 3.08, "dimensions_of_bonding": 3, "is_polar": false, "nearest_neighbours_Å": {"F–F": 1.71, "Sn–F": 1.96, "K–F": 2.6}, "neighbours": {"K1": "8 F (4 at 2.63, 2 at 2.75 and 2 at 2.81 Å) [2 more F at 3.49 Å]", "K2": "8 F at 2.60 to 3.02 Å [1 more F at 3.31 Å]", "Sn": "6 F (1 at 1.96, 3 at 1.98 and 2 at 1.99 Å) [SnF₆ octahedron]", "F1": "2 F at 1.71 Å (180° apart) and 2 K at 2.81 Å", "F2 and F3": "1 Sn at 1.96 to 1.98 Å and 2 K at 2.72 to 2.83 Å", "F4 and F6": "1 Sn at 1.98 to 1.99 Å and 3 K at 2.63 to 3.02 Å", "F5": "1 F at 1.71 Å and 3 K (1 at 2.60, 1 at 2.61 and 1 at 2.63 Å)"}, "shortest_distances_of_other_pairs_Å": {"K–Sn": 3.74, "K–K": 3.84}, "lowest_mixture_of_other_formulas": [{"formula": "K2SnF6", "space_group": "P-3m1", "share_of_atoms": 0.692, "formation_energy_eV_per_atom": -2.989, "structure_is_from": "the Materials Project"}, {"formula": "KF3", "space_group": "Pnma", "share_of_atoms": 0.308, "formation_energy_eV_per_atom": -1.571, "structure_is_by_analogy": true}], "energy_above_that_mixture_meV_per_atom": -6}, "notes_on_the_results": {"notes": ["The relaxed crystal is itself among the listed phases, one built by analogy with a form of K₃SnHF₈.", "No moments survive from a start with parallel spins.", "The band gap is direct, at the zone-boundary point k = (0.5, 0.5, 0). The valence bands are as high at Γ, to within 0.01 eV. Here k is in the reciprocal axes of the conventional cell."]}, "run_times": {"relaxation_and_ground_state": ["The learned potential PET-MAD, first guess at the structure, which DFT may not use (26 atoms): 13 s on 4 vCPUs (AMD EPYC).", "r²SCAN single point, 2 runs (26 atoms): 11 s (90 k-points) and 14 s (24 k-points, spin-polarised) on 16 vCPUs (Intel Xeon).", "r²SCAN single point (26 atoms, 16 k-points): 18 s on 4 vCPUs (Intel Xeon).", "r²SCAN relaxation (26 atoms, 24 k-points, 5 steps): 20 s on 16 vCPUs (Intel Xeon).", "r²SCAN single point with band energies, 2 runs (26 atoms, 24 k-points): 14 s (bands at 50 k-points) and 19 s (bands at 69 k-points) on 16 vCPUs (Intel Xeon).", "r²SCAN+SOC single point with band energies (26 atoms, 16 k-points, bands at 13 k-points): 21 s on 16 vCPUs (Intel Xeon).", "Together these used 28 vCPU-minutes."]}}